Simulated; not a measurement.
{"formula": "Ba2NbN3", "space_group": "C2/c", "property": "effective masses", "method": {"name": "r²SCAN without spin–orbit coupling or phonons, as the bare bands' conductivity masses, averaged over each edge's carriers at 300 K", "program": "The DFT code and BoltzTraP2 26.3.1", "known_error": "We have no test on bands as narrow as its holes', whose masses depend strongly on the functional, and whose real carriers often hop as small polarons, while in our tests the electrons' masses of 12 semiconductors were 8% off HSE06's."}, "notes": ["A carrier's mass is the harmonic mean over directions.", "The distance to the next band is the least at one k-point, among the states within 0.1 eV of the edge.", "Coordinates of k are in the reciprocal axes of the conventional cell.", "The remaining notes are on the crystal's structure and ground state.", "The gap in r²SCAN is typically 20 to 30% too narrow, by our tests."], "structure": {"cell": {"a": 6.174, "b": 11.815, "c": 13.278, "beta": 91.49}, "sites": [["Ba", "8f", 0.2426, 0.1138, 0.4237], ["Ba", "8f", 0.2464, 0.1986, 0.8569], ["Nb", "8f", 0.2386, 0.498, 0.3338], ["N", "4e", 0, 0.0063, 0.25], ["N", "4e", 0, 0.567, 0.25], ["N", "8f", 0.1852, 0.3435, 0.3707], ["N", "8f", 0.223, 0.0895, 0.0495]], "relaxed_in": "r²SCAN", "starting_structure": "a calculated one from the Materials Project"}, "values": {"electron_mass_mₑ": 0.93, "electron_masses_by_direction_mₑ": {"normal to the bc plane": 0.67, "along c": 1.1, "along b": 1.3}, "electron_density_of_states_mass_mₑ": 1.4, "effective_density_of_conduction_states_at_300_K_per_cm3": 4.1e+19, "conduction_bottom_at": "near k = (0, 0.75, 0)", "distance_to_the_next_conduction_band_eV": 0.18, "hole_mass_mₑ": 3.1, "hole_masses_by_direction_mₑ": {"at 30° from a": 2.0, "at 30° from the normal to the ab plane": 3.3, "along b": 6.1}, "hole_density_of_states_mass_mₑ": 3.1, "effective_density_of_valence_states_at_300_K_per_cm3": 1.4e+20, "valence_top_at": "zone-boundary point k = (0, 1, 0)", "distance_to_the_next_valence_band_eV": 0.01}, "ground_state": {"method": "r²SCAN", "program": "dft", "energy_above_hull_meV_per_atom": 0, "magnetic_order": "none"}, "run_times": {"this_property": ["r²SCAN single point with band energies, 6 runs (24 atoms, 24 k-points): from 12 s (bands at 39 k-points) to 42 s (bands at 251 k-points) on 16 vCPUs (AMD EPYC), summing to 2.8 min.", "r²SCAN single point with band energies (24 atoms, 24 k-points, bands at 1 k-point): 14 s on 4 vCPUs (AMD EPYC).", "BoltzTraP2, band interpolation and Boltzmann transport (24 atoms, 12 bands, 569 irreducible k-points): 17 s on 4 vCPUs (Intel Xeon).", "Together these used 47 vCPU-minutes."]}}